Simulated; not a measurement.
{"formula": "HfNb2Pd5Pt4", "space_group": "I4/mmm", "property": "orbital make-up of the electronic states", "method": {"name": "r²SCAN, with Löwdin's projections of the states", "program": "our DFT code", "known_error": "In our tests on 61 crystals, our DFT code and VASP agreed within 0.05 eV on a centre and 1 point on a share nine times in ten, but another choice of orbitals often changes a share by 10 to 60% of itself, and typically moves a centre by 0.1 eV, or by 0.3 for an early metal's d and 0.7 for a metal's p."}, "notes": ["Our DFT code projects the states on free atoms' orbitals, made orthogonal by Löwdin's method, and our own script averages over energy, so counts and shares are approximate.", "A shell's centre is the mean energy of the middle 80% of its filled states, over all its element's atoms, and its marks are the means around their 10% and 90% points. Its count includes its share of the bonds, so a formally empty shell has one too.", "Energies are from the Fermi level, and states are counted down to −12 eV, or −17 for Hf 5d and Nb 4d. A shell may have gaps between its marks, so its centre is a mean and needn't be a level. Weight in a distant band can pull a mark far out, and the centre too.", "Densities of states are of both spins, and are converged to about 5%, except beside narrow peaks and in dips. Those at the Fermi level are averaged over about 0.1 eV, so beside a steep edge they take in its tail.", "The rest of the states lies in shells that aren't named, such as most elements' outer s, or in no orbital, as between the atoms. Most metals' empty p shells aren't projected on, so their neighbours' counts and shares take in part of that weight.", "These states are calculated without spin–orbit coupling, which would split Hf 5d and Pt 5d."], "values": {"filled_shells": {"Hf 5d": {"electrons_per_atom": 2.9, "centre_eV": -3.46, "lower_mark_eV": -6.1, "upper_mark_eV": -0.8}, "Nb 4d": {"electrons_per_atom": 4.0, "centre_eV": -3.24, "lower_mark_eV": -5.8, "upper_mark_eV": -0.7}, "Pd 4d": {"electrons_per_atom": 9.2, "centre_eV": -3.36, "lower_mark_eV": -5.4, "upper_mark_eV": -1.3}, "Pt 5d": {"electrons_per_atom": 8.9, "centre_eV": -3.77, "lower_mark_eV": -5.9, "upper_mark_eV": -1.4}}, "states_at_the_fermi_level_per_eV_per_atom": 0.4, "mean_states_per_eV_per_atom_in_ranges_from_the_fermi_level": {"−1.5 to 0 eV": 0.8, "−0.3 to 0 eV": 0.36, "0 to 0.3 eV": 0.42, "0 to 1.5 eV": 0.65}, "shares_at_the_fermi_level_percent": {"Nb 4d": 30, "Pt 5d": 19, "Pd 4d": 18, "Hf 5d": 11, "the rest": 21}, "states_at_the_fermi_level_per_eV_per_atom_of_its_element": {"Hf 5d": 0.53, "Nb 4d": 0.73, "Pd 4d": 0.17, "Pt 5d": 0.23}}, "structure": {"cell": {"a": 3.947, "c": 24.061}, "sites": [["Hf", "2a", 0, 0, 0], ["Nb", "4e", 0, 0, 0.3336], ["Pd", "2b", 0, 0, 0.5], ["Pd", "4d", 0, 0.5, 0.25], ["Pd", "4e", 0, 0, 0.1685], ["Pt", "8g", 0, 0.5, 0.0861]], "relaxed_in": "r²SCAN", "starting_structure": "a calculated one, made by putting other elements into a structure from the Materials Project or the Crystallography Open Database and relaxing it with the learned potential PET-OMat"}, "ground_state": {"method": "r²SCAN", "program": "our DFT code", "energy_above_hull_meV_per_atom": 27, "magnetic_order": "none"}, "notes_on_the_results": {"notes": ["Within 1.5 eV of the Fermi level the density of states, per eV and atom and averaged over about 0.1 eV, is highest (1.24) at −1.15 eV. Within 1.5 eV of the Fermi level it is lowest (0.31) at −0.25 eV."]}, "run_times": {"this_property": ["Our DFT code, r²SCAN single point with density of states (12 atoms, 9×9×9 k-mesh, 17×17×17 k-mesh for the density of states): 54 s on 16 vCPUs (AMD EPYC)."]}}